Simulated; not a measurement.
{"material": "amorphous SiO₂/largely crystalline HfO₂ with an oxide layer of 75% Mo and 25% La", "family": "dipole layers between amorphous silica and largely crystalline hafnia", "design": {"dopant": "Mo", "codopant": "La", "share": 25}, "added_cations_1e14_per_cm2": {"La": 1.81, "Mo": 5.44}, "method": "Learned potentials made this structure. NEP89 quenched the two films, and PET-MAD relaxed them, and then, with every mass set to 25 u, melted the middle of the stack at 5000 K, held it at 3200 K for 4.5 ps, cooled it to 1400 K in 9 ps and then to 100 K, and relaxed it. r²SCAN at 500 eV (PAW, Γ point, dipole correction) then relaxed it for up to 12 steps, towards 0.12 eV/Å. Atoms tagged 0 stayed where the potentials put them, and those tagged 2 moved as one body. The undoped stacks' and crystalline oxides' values were calculated beforehand in the DFT code, with the same PAW files. A threshold shift is the vacuum step of a blank, which is the same stack with a layer of HfO₂, less this stack's.", "check_against_measurements": "This method missed its check: for six elements, differences between mean shifts were 0.32 V off, where 0.25 was allowed and predicting no change gives 0.44. That supports a large change's direction, and not its size. The other quantities are unchecked. No measured shift was compared for Mo.", "limits": "There is no silicon channel, gate metal or fixed charge, and the layer was put at the interface by hand. The potentials have no explicit long-range electrostatics. PET-MAD's energies favour large dipoles more than r²SCAN's do, so it probably exaggerates differences between layers. The slab's free faces can set its gap. The melt's height is fixed by an assumed volume for each oxide, which the added thickness mostly repeats.", "note": "This is one small glass. Its step scatters from glass to glass by 0.6 to 1.2 V, depending on the layer, so only the mean of many is a prediction. A state's shares are as the DFT code divides it among the atoms, and another division would give other shares.", "zero_of_the_shifts": "The blank only adds HfO₂ to HfO₂, which should shift nothing, yet its vacuum step lies 0.26 ± 0.05 V from that of the stack with no layer, for an unknown cause. So the zero of these shifts is unsure by about that much, and those from the blank were mostly more negative than the measured ones.", "threshold_shift_of_all_cells_V": {"mean": -0.326, "standard_error": 0.084, "cells": 125, "mean_from_the_stack_with_no_layer": -0.053}, "r2SCAN": {"vacuum_step_hafnia_less_silica_eV": -1.819, "slab_gap_eV": 1.668, "highest_filled_state_shares": {"O": 0.94, "Si": 0.03, "Hf": 0.0, "Mo": 0.0, "La": 0.03}, "lowest_empty_state_shares": {"O": 0.39, "Si": 0.01, "Hf": 0.0, "Mo": 0.59, "La": 0.01}, "threshold_shift_V": -0.003, "largest_force_left_eV_per_angstrom": 1.442, "dopants": {"La": {"effective_coordination_number": 5.62, "oxygen_bond_angstrom": 2.423, "share_of_its_oxygens_on_Si": 0.33, "share_of_its_oxygens_on_Hf": 0.25}, "Mo": {"effective_coordination_number": 3.84, "oxygen_bond_angstrom": 1.78, "share_of_its_oxygens_on_Si": 0.17, "share_of_its_oxygens_on_Hf": 0.26}}, "Si_O_Si_bridges": 45, "oxygens_on_one_Si": 6, "O_O_bonds": 0}, "structure_from_the_learned_potentials": {"cell_angstrom": [10.5, 10.5, 30.0], "elements": "O O Si O O O O O O Si Si Si Si O O Si O Si O O O Si Si O O Si O O Si O O O O Si O Si Si O O Si O O O O O O O O Si O O O Si O O O O Si Si Si Si O Si Si O O O O O Si O O Hf O O Hf O Hf Hf O O O Hf Hf O O Hf O Hf O Hf O O O Hf O Hf O O O O O Hf O O O O O O O O O O O O O O O O Hf O O Hf Hf O O O Hf O O Hf Hf O O O Hf O O Hf Hf O Hf Hf Hf O O O O Mo O O O O O O Mo La O O O O O Mo O O La O O O O Mo Mo Mo", "tags": "11001001010010001110111011101010100111100110100101100101011000010011101021212121212121112222221211111221222211121111211111121122221122221221212211111111111111111111111111111", "positions_angstrom": [[10.165, 2.601, 12.632], [4.556, 8.674, 9.674], [0.344, 5.976, 6.011], [9.718, 9.804, 5.2], [3.267, 4.154, 9.678], [4.152, 6.838, 7.698], [7.251, 0.693, 5.084], [8.474, 4.013, 11.246], [0.529, 8.757, 7.318], [6.922, 0.384, 11.104], [0.458, 9.596, 8.69], [3.5, 6.407, 6.271], [5.426, 6.139, 11.332], [6.832, 5.11, 6.561], [0.654, 3.058, 7.743], [5.507, 4.121, 6.43], [6.995, 0.176, 9.505], [9.954, 8.08, 11.106], [7.952, 5.462, 9.012], [6.113, 8.684, 7.704], [1.845, 2.093, 9.945], [4.859, 4.239, 9.399], [8.265, 5.513, 10.62], [4.323, 5.068, 5.814], [1.044, 8.089, 11.576], [1.86, 9.502, 11.235], [4.442, 5.162, 12.181], [5.189, 3.599, 7.938], [0.577, 2.064, 8.994], [5.562, 2.706, 5.558], [7.024, 6.066, 11.516], [8.28, 10.356, 7.287], [5.863, 1.306, 11.891], [6.818, 10.139, 7.97], [4.544, 0.043, 5.168], [2.55, 3.239, 10.784], [4.345, 4.638, 13.702], [6.269, 9.478, 11.589], [9.819, 8.93, 9.664], [5.759, 1.071, 5.721], [3.595, 9.379, 7.318], [4.842, 7.487, 11.935], [5.642, 3.395, 10.563], [9.48, 6.137, 6.941], [1.518, 4.08, 11.73], [8.721, 3.647, 7.291], [3.735, 7.748, 5.309], [1.827, 9.476, 9.601], [0.486, 8.895, 5.684], [9.776, 2.343, 9.88], [9.514, 6.511, 10.858], [1.92, 6.02, 6.489], [4.563, 8.34, 8.122], [8.317, 1.143, 11.626], [1.916, 9.595, 5.24], [5.219, 5.784, 9.757], [0.292, 7.362, 5.115], [4.776, 8.92, 11.25], [5.124, 2.695, 11.963], [8.717, 0.44, 5.816], [3.476, 9.358, 5.69], [0.119, 4.393, 5.532], [10.071, 3.192, 6.527], [9.161, 2.556, 11.338], [9.642, 1.796, 5.814], [0.574, 0.648, 8.314], [1.034, 0.159, 11.976], [3.415, 9.621, 11.752], [5.313, 3.326, 13.482], [8.234, 5.179, 7.428], [9.094, 8.81, 12.235], [5.866, 0.78, 7.317], [6.577, 5.758, 23.389], [2.558, 2.218, 17.524], [4.828, 6.871, 23.098], [6.535, 6.72, 19.464], [6.575, 4.385, 24.861], [4.824, 4.081, 20.747], [1.329, 3.094, 24.489], [3.28, 6.596, 17.328], [3.078, 4.385, 24.86], [4.955, 2.675, 19.239], [8.328, 8.344, 24.485], [3.282, 1.396, 19.328], [1.33, 9.599, 22.903], [1.384, 8.031, 19.134], [8.367, 4.052, 20.723], [8.171, 6.553, 15.068], [3.076, 5.758, 23.387], [3.077, 9.635, 24.861], [10.078, 0.511, 23.385], [10.078, 4.387, 24.862], [3.078, 1.944, 24.916], [6.578, 7.194, 24.914], [1.353, 9.438, 20.759], [1.329, 4.349, 22.906], [10.065, 6.683, 19.49], [10.055, 5.449, 21.248], [6.645, 8.164, 20.974], [2.911, 2.966, 20.608], [4.761, 5.419, 19.265], [8.326, 4.349, 22.906], [8.328, 3.094, 24.489], [10.482, 4.715, 14.474], [10.078, 1.946, 24.913], [3.077, 7.194, 24.912], [4.828, 1.623, 23.099], [10.078, 7.197, 24.913], [9.994, 0.197, 21.196], [10.093, 8.142, 20.933], [4.802, 7.889, 19.323], [8.326, 9.599, 22.901], [6.55, 0.223, 21.317], [8.342, 8.027, 18.963], [8.313, 4.025, 16.396], [6.602, 2.969, 21.132], [8.327, 6.874, 23.098], [3.108, 5.482, 21.251], [6.538, 5.476, 21.16], [6.54, 1.514, 19.718], [3.015, 8.219, 21.035], [8.221, 2.608, 19.203], [9.926, 1.216, 19.33], [6.577, 0.508, 23.389], [1.302, 5.486, 19.323], [8.356, 5.505, 19.34], [10.077, 9.637, 24.855], [1.329, 8.344, 24.485], [4.827, 9.596, 22.904], [1.329, 1.626, 23.098], [8.351, 9.229, 20.842], [1.325, 4.192, 20.839], [4.829, 4.347, 22.904], [6.578, 1.944, 24.915], [6.578, 9.635, 24.86], [4.828, 8.342, 24.488], [1.386, 0.564, 19.463], [8.327, 1.625, 23.098], [3.077, 0.508, 23.39], [3.094, 6.764, 19.565], [1.327, 6.874, 23.097], [4.828, 9.31, 20.797], [10.077, 5.759, 23.39], [4.829, 3.093, 24.487], [8.072, 0.087, 19.353], [1.438, 2.293, 14.503], [3.04, 10.149, 17.299], [4.93, 0.176, 19.302], [1.076, 3.632, 13.522], [3.527, 2.489, 11.818], [3.939, 1.226, 15.164], [8.951, 1.772, 14.913], [3.152, 0.227, 21.208], [7.488, 0.996, 17.136], [10.028, 9.924, 18.127], [8.1, 9.608, 17.466], [9.984, 10.41, 13.535], [10.113, 6.545, 17.261], [6.282, 6.228, 17.367], [8.849, 9.308, 15.916], [0.224, 7.473, 14.847], [10.206, 2.137, 17.42], [9.739, 6.193, 15.51], [6.559, 8.904, 17.375], [10.29, 2.938, 20.532], [1.108, 8.687, 16.896], [2.746, 4.412, 14.002], [4.836, 5.704, 14.833], [1.208, 10.499, 15.444], [4.563, 4.008, 16.909], [4.733, 5.663, 16.723], [2.616, 0.983, 16.181], [8.675, 2.342, 16.521]]}, "structure_after_r2SCAN": {"cell_angstrom": [10.5, 10.5, 30.0], "elements": "O O Si O O O O O O Si Si Si Si O O Si O Si O O O Si Si O O Si O O Si O O O O Si O Si Si O O Si O O O O O O O O Si O O O Si O O O O Si Si Si Si O Si Si O O O O O Si O O Hf O O Hf O Hf Hf O O O Hf Hf O O Hf O Hf O Hf O O O Hf O Hf O O O O O Hf O O O O O O O O O O O O O O O O Hf O O Hf Hf O O O Hf O O Hf Hf O O O Hf O O Hf Hf O Hf Hf Hf O O O O Mo O O O O O O Mo La O O O O O Mo O O La O O O O Mo Mo Mo", "tags": "11001001010010001110111011101010100111100110100101100101011000010011101021212121212121112222221211111221222211121111211111121122221122221221212211111111111111111111111111111", "positions_angstrom": [[10.105, 2.455, 12.563], [4.557, 8.616, 9.684], [0.344, 5.976, 6.011], [9.718, 9.804, 5.2], [3.226, 4.132, 9.649], [4.152, 6.838, 7.698], [7.251, 0.693, 5.084], [8.462, 3.983, 11.227], [0.529, 8.757, 7.318], [6.856, 0.273, 11.088], [0.458, 9.596, 8.69], [3.5, 6.407, 6.271], [5.418, 6.057, 11.397], [6.832, 5.11, 6.561], [0.654, 3.058, 7.743], [5.507, 4.121, 6.43], [7.006, 0.104, 9.504], [9.968, 8.034, 11.072], [7.925, 5.447, 9.008], [6.113, 8.684, 7.704], [1.684, 2.145, 9.998], [4.83, 4.196, 9.402], [8.245, 5.486, 10.612], [4.323, 5.068, 5.814], [1.065, 7.986, 11.497], [1.872, 9.408, 11.193], [4.484, 5.07, 12.29], [5.189, 3.599, 7.938], [0.479, 2.059, 8.986], [5.562, 2.706, 5.558], [7.018, 6.021, 11.534], [8.28, 10.356, 7.287], [5.626, 1.094, 11.694], [6.818, 10.139, 7.97], [4.544, 0.043, 5.168], [2.464, 3.278, 10.767], [4.355, 4.374, 13.731], [6.296, 9.338, 11.593], [9.823, 8.92, 9.656], [5.759, 1.071, 5.721], [3.595, 9.379, 7.318], [4.797, 7.4, 11.966], [5.587, 3.305, 10.548], [9.48, 6.137, 6.941], [1.463, 4.093, 11.766], [8.721, 3.647, 7.291], [3.735, 7.748, 5.309], [1.845, 9.441, 9.564], [0.486, 8.895, 5.684], [9.625, 2.239, 9.821], [9.496, 6.482, 10.824], [1.92, 6.02, 6.489], [4.563, 8.34, 8.122], [8.148, 1.144, 11.654], [1.916, 9.595, 5.24], [5.183, 5.722, 9.824], [0.292, 7.362, 5.115], [4.775, 8.827, 11.265], [5.034, 2.533, 11.883], [8.717, 0.44, 5.816], [3.476, 9.358, 5.69], [0.119, 4.393, 5.532], [10.071, 3.192, 6.527], [9.068, 2.49, 11.304], [9.642, 1.796, 5.814], [0.574, 0.648, 8.314], [1.011, 0.042, 11.911], [3.405, 9.525, 11.753], [5.289, 3.065, 13.421], [8.234, 5.179, 7.428], [9.137, 8.765, 12.222], [5.866, 0.78, 7.317], [6.639, 5.018, 23.352], [3.005, 1.046, 17.357], [4.89, 6.132, 23.061], [6.672, 6.062, 19.471], [6.637, 3.645, 24.824], [4.888, 3.382, 20.684], [1.391, 2.355, 24.452], [3.275, 5.867, 17.35], [3.141, 3.646, 24.823], [5.003, 1.956, 19.227], [8.39, 7.605, 24.448], [3.365, 0.668, 19.31], [1.392, 8.86, 22.865], [1.436, 7.357, 19.066], [8.434, 3.367, 20.691], [8.203, 6.051, 15.037], [3.138, 5.018, 23.349], [3.139, 8.895, 24.824], [10.14, -0.228, 23.348], [10.14, 3.648, 24.824], [3.14, 1.205, 24.878], [6.64, 6.454, 24.877], [1.431, 8.679, 20.733], [1.391, 3.609, 22.868], [10.113, 6.04, 19.496], [10.108, 4.735, 21.229], [6.656, 7.469, 21.036], [2.908, 2.257, 20.502], [4.772, 4.678, 19.186], [8.388, 3.61, 22.869], [8.39, 2.354, 24.451], [10.541, 4.078, 14.7], [10.14, 1.206, 24.876], [3.139, 6.454, 24.874], [4.89, 0.883, 23.061], [10.14, 6.457, 24.876], [10.1, -0.495, 21.144], [10.21, 7.485, 20.959], [4.895, 7.169, 19.286], [8.388, 8.859, 22.864], [6.624, -0.49, 21.243], [8.368, 7.2, 19.262], [8.765, 3.842, 16.65], [6.723, 2.226, 21.016], [8.389, 6.134, 23.06], [3.161, 4.746, 21.21], [6.591, 4.743, 21.116], [6.607, 0.774, 19.608], [3.084, 7.484, 20.999], [8.236, 1.986, 18.959], [10.076, 0.481, 19.31], [6.639, -0.231, 23.351], [1.361, 4.786, 19.289], [8.44, 4.737, 19.288], [10.139, 8.898, 24.817], [1.391, 7.605, 24.448], [4.889, 8.856, 22.867], [1.391, 0.886, 23.061], [8.382, 8.549, 20.801], [1.363, 3.495, 20.787], [4.891, 3.607, 22.866], [6.64, 1.204, 24.877], [6.64, 8.896, 24.823], [4.89, 7.602, 24.45], [1.458, -0.259, 19.32], [8.389, 0.885, 23.06], [3.139, -0.231, 23.352], [3.141, 6.043, 19.511], [1.389, 6.134, 23.059], [4.9, 8.578, 20.762], [10.139, 5.02, 23.352], [4.891, 2.354, 24.45], [8.225, -0.557, 19.294], [1.551, 1.829, 14.077], [3.407, 8.907, 16.607], [4.995, -0.562, 19.236], [1.135, 3.324, 13.484], [3.43, 2.474, 11.768], [4.147, 0.327, 14.677], [8.994, 1.55, 15.215], [3.211, -0.478, 21.16], [7.498, 0.574, 17.067], [9.988, 9.253, 17.865], [8.224, 9.346, 17.069], [9.981, 10.396, 13.492], [10.055, 6.153, 17.323], [6.375, 5.595, 17.419], [8.843, 9.098, 15.463], [0.32, 6.69, 14.923], [10.434, 1.655, 17.544], [9.678, 5.54, 15.621], [6.92, 8.299, 17.268], [10.298, 2.223, 20.454], [1.24, 7.954, 16.73], [2.773, 4.113, 14.048], [4.889, 5.303, 14.959], [1.342, 9.971, 15.373], [4.676, 3.337, 16.812], [4.811, 5.015, 16.815], [3.025, -0.036, 15.88], [8.866, 2.101, 16.843]]}, "run_times": ["melt and quench of 2 cells with the learned potential PET-MAD, 64 runs (173 atoms): 2,351 to 5,609 s each on 4 vCPUs (AMD EPYC, Intel Xeon).", "r²SCAN relaxation, 127 runs (173 atoms): 161 to 933 s each on 16 vCPUs (AMD EPYC, Intel Xeon).", "HSE06 single point, 4 runs (173 atoms): 524 to 1,061 s each on 16 vCPUs (AMD EPYC, Intel Xeon)."]}